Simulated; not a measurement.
{"formula": "YTiZn2", "space_group": "P4/mmm", "property": "Bader charges", "method": {"name": "r²SCAN, with Bader's analysis of the density", "program": "our DFT code", "known_error": "In our tests on over 100 crystals, our DFT code's and VASP's mean charges of an element differed by 0.01 e in the median, and by about 0.3 e at most, in perchlorates, where our DFT code's match a calculation with all the electrons."}, "notes": ["A Bader charge is not an oxidation state: in a salt it's usually smaller, and in an alloy it also counts how the atoms share the space.", "Our own script averages the atoms' charges, and gives any maximum of the density on a bond between two like atoms of a non-metal or metalloid to those atoms.", "Electrons between the atoms, as in an electride, count as an atom's unless the density has a maximum there.", "The remaining notes are on the crystal's structure and ground state.", "r²SCAN can give a metal moments that are too large, or that the real one lacks, and can choose the wrong order."], "caution": "The crystal's structure or ground state is in some doubt; see the notes after the results.", "values": {"mean_charges_e": {"Y": 1.43, "Ti": 1.05, "Zn": -1.24}, "mean_basin_volumes_Å3": {"Y": 17.0, "Ti": 13.3, "Zn": 22.4}}, "structure": {"cell": {"a": 3.37, "c": 6.618}, "sites": [["Y", "1a", 0, 0, 0], ["Ti", "1b", 0, 0, 0.5], ["Zn", "2h", 0.5, 0.5, 0.2917]], "relaxed_in": "r²SCAN", "starting_structure": "a calculated one from the Alexandria database"}, "ground_state": {"method": "r²SCAN", "program": "our DFT code", "energy_above_hull_meV_per_atom": 78, "magnetic_order": "antiferromagnetic"}, "notes_on_the_results": {"notes": ["The remaining notes are on the crystal's structure and ground state.", "In its magnetic order, a distortion strains the crystal by up to 0.5%, which is averaged out in the structure that is given."]}, "run_times": {"this_property": ["Our DFT code, r²SCAN single point with Bader charges (8 atoms, 576 k-points, spin-polarised): 25 s on 16 vCPUs (Intel Xeon)."]}}